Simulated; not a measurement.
{"formula": "Y3Mg3IrPtCu", "space_group": "P-6", "property": "optical response and colour of a metal", "method": {"name": "r²SCAN", "program": "dft", "known_error": "In our tests on 21 metals, its reflectance near 633 nm missed the measured one by 4 percentage points in the median, but by 19 to 28 in copper, TiN and AuAl₂, and in an earlier test by 38 in VN."}, "notes": ["The spectrum is that of independent particles, without local fields or spin–orbit coupling. The free electrons' damping isn't calculated, but taken as 0.1 eV. The transitions between bands are smeared by 0.1 eV, and their lifetimes, which would smooth peaks and dips, are left out.", "A reflectance is a flat surface's at normal incidence, and the colour is that of its mirror reflection in daylight. They and ε are means over polarisations. The film is free-standing and has that mean ε, and the sunlight is AM1.5G. The sphere is far smaller than the wavelength, and a value for a range is a mean over photon energy.", "The lowest plasmon is taken as the first energy at which ε₁ rises through zero with an ε₂ under 2, or under 5 if that zero is sharp. The strongest peak of energy loss can lie far higher. Over 8 eV ε₁ often grazes zero, so the plasmon can be many eV wide, and another zero could have counted. Its energy hasn't been tested against measurement."], "structure": {"cell": {"a": 7.417, "c": 3.949}, "sites": [["Y", "3j", 0.0786, 0.3246, 0], ["Mg", "3k", 0.4223, 0.3339, 0.5], ["Ir", "1b", 0, 0, 0.5], ["Pt", "1d", "1/3", "2/3", 0.5], ["Cu", "1e", "2/3", "1/3", 0]], "relaxed_in": "r²SCAN", "starting_structure": "a calculated one from the Open Quantum Materials Database"}, "values": {"unscreened_plasma_energy_of_free_electrons_eV": 3.43, "least_unscreened_plasma_energy_over_polarisations_eV": 2.71, "polarisation_of_plasmon_and_onset": "along c", "lowest_plasmon_eV": 12.33, "interband_onset_eV": null, "reflectance_percent": {"450 nm": 55, "550 nm": 59, "633 nm": 61, "650 nm": 60}, "permittivity_at_633_nm": {"ε1": -6.6, "ε2": 20}, "interband_ε2": {"0.5 eV": 85, "0.75 eV": 58, "1 eV": 42, "1.25 eV": 30, "1.5 eV": 17, "2 eV": 19, "3 eV": 10, "5 eV": 4.7}, "plasmonic_quality_−ε1/ε2_at_633_nm": 0.34, "colour_CIELAB": {"L*": 81, "a*": 1, "b*": 3, "C*": 3}, "sunlight_absorbed_by_an_opaque_piece_percent": 36, "daylight_through_a_10_nm_film_percent": 27, "width_of_hyperbolic_range_eV": 0.0, "absorption_of_a_small_sphere_in_water_um2_per_um3": {"400 to 700 nm": 19, "700 to 1350 nm": 5.7}, "mean_interband_ε2_from_800_to_2500_nm": 42}, "ground_state": {"method": "r²SCAN", "program": "dft", "energy_above_hull_meV_per_atom": 0, "magnetic_order": "none"}, "notes_on_the_results": {"notes": ["The free electrons' plasma energy is 3.43 eV (2.7 across c and 4.6 along c). The plasmon is given for light polarised along c, where the crystal conducts best. With the transitions between bands, the lowest plasmon lies at 12.33 eV, where that polarisation's ε₁ rises through zero and ε₂, with the free electrons' part, is 0.78.", "For light polarised along c, the ε₂ of the transitions between bands is already over 1 at 0.3 eV, the lowest energy that is looked at, so no onset is given. A clear window, in which it stays under 1 just above the plasmon, is looked for only where the plasmon lies under 5 eV.", "At 633 nm, depending on the polarisation, it reflects 63% across c and 55% along c, a contrast of 8 points.", "The absorption of a small sphere of it in water has no strong, clear peak between 0.5 and 5 eV, but rises to 109 μm² per μm³ by 5 eV. The sphere's plasmon needs ε₁ near −3.5 and a small ε₂."]}, "run_times": {"this_property": ["r²SCAN single point with independent-particle optics (9 atoms, 396 k-points, 140 bands, k·p interpolation between the k-points): 1.9 min on 4 vCPUs (AMD EPYC)."]}}